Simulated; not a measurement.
{"formula": "Ni3S4", "space_group": "Fd-3m", "property": "relaxed structure and ground state", "method": {"name": "AM05", "program": "VASP 6.6.1", "in_general": "The crystal is relaxed with density functional theory in VASP, a plane-wave PAW code, using AM05, a GGA functional, with spin. DFT starts from a learned potential's guess (PET-MAD or PET-OMat) where that lies near the starting structure, and from the starting structure too where the guess goes far. A few collinear magnetic orders are tried wherever a moment survives, and the relaxation keeps the starting symmetry unless such an order lowers it. All this is at 0 K, for perfectly ordered crystals, without zero-point energy, spin–orbit coupling, a Hubbard U or long-range dispersion forces. VASP gives the energies, forces and stresses, and our own optimiser moves the atoms and the cell, with the stress corrected for the finite cutoff."}, "structure": {"origin_choice": 2, "cell": {"a": 9.304}, "sites": [["Ni", "8a", 0.125, 0.125, 0.125], ["Ni", "16d", 0.5, 0.5, 0.5], ["S", "32e", 0.2587, 0.2587, 0.2587]], "relaxed_in": "AM05", "starting_structure": "a measured one from the Crystallography Open Database", "before_relaxation": {"space_group": "Fd-3m", "origin_choice": 2, "cell": {"a": 9.457}, "sites": [["Ni", "8a", 0.125, 0.125, 0.125], ["Ni", "16d", 0.5, 0.5, 0.5], ["S", "32e", 0.26, 0.26, 0.26]]}}, "values": {"volume_Å3_per_atom": 14.38, "density_g_per_cm3": 5.02, "band_gap_eV": 0.0, "magnetic_order": "none"}, "measured": ["Measured at an unlisted temperature: a = 9.457 Å (Arkiv for Mineralogi och Geologi 24, 1, 1947; COD 9009863). Cells that old were often given in kX units, and so may be 0.2% too short. The relaxed volume is 4.8% smaller. In the measured cell, the relaxed fractional coordinates put every atom within 0.03 Å of its measured place."], "notes_on_the_results": {"notes": ["Relaxed Ni₃S₄: space group Fd-3m, 14 atoms in the primitive cell, 14.38 Å³ per atom, 5.02 g/cm³", "Neighbours: Ni1 has 4 S at 2.15 Å [NiS₄ tetrahedron]. Ni2 has 6 S at 2.25 Å [NiS₆ octahedron, angles 86 to 94°]. S has 4 Ni (1 at 2.15 and 3 at 2.25 Å). The shortest Ni–Ni distance is 3.29 Å.", "Elemental S couldn't be calculated in AM05, so there is no formation energy.", "Magnetism: no moments. No lower state came from starting with parallel or opposed spins.", "Band gap (AM05): none, so it is a metal. The density of states at the Fermi level, averaged over about 0.1 eV, is 0.63 per eV per atom."]}, "run_times": {"this_calculation": ["VASP, AM05 single point, 6 runs (14 atoms): from 31 s (5×5×5 k-mesh, light settings) to 85 s (5×5×5 k-mesh, spin-polarised, light settings) on 16 vCPUs (AMD EPYC), summing to 5.7 min.", "VASP, AM05 single point, 2 runs (28 atoms, 64 k-points, spin-polarised, light settings): 2.7 min each on 32 vCPUs (AMD EPYC).", "The learned potential PET-OMat, finite-difference Hessian to precondition DFT's relaxation (14 atoms): 12 s on 4 vCPUs (AMD EPYC).", "VASP, AM05 relaxation (14 atoms, 5×5×5 k-mesh, 3 steps): 2.0 min on 16 vCPUs (AMD EPYC).", "VASP, AM05 single point with band energies (14 atoms, 6×6×6 k-mesh, bands at 29 k-points): 2.1 min on 16 vCPUs (AMD EPYC).", "Together these used 5.6 vCPU-hours."]}}